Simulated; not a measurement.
{"formula": "TiAl3", "space_group": "Pm-3m", "property": "core-level shift in X-ray photoemission", "of": {"line": "Al 2p", "reference": "aluminium, in space group 225"}, "method": {"name": "r²SCAN without spin–orbit coupling, with a core electron lifted to the Fermi level on one atom in a supercell of 32 atoms, and the valence electrons relaxed (ΔSCF). Our own script subtracts the reference crystal's result", "program": "VASP 6.6.1", "known_error": "In our tests on 43 lines of metals it missed the measured shifts by 0.3 eV on average, and Pd's and Pt's in intermetallics were about 0.6 too high."}, "notes": ["A positive shift is a higher binding energy than the reference's. The initial-state part is from the level's depth in the ground state, and the screening part is positive where the hole is screened less well than in the reference. Satellites, vibrations and surfaces are left out.", "The level's depth is from the crystal's own cell, and the screening part from two runs of the supercell with the same settings, with the hole and without. There the hole's atom is a species of its own, and the others may have softer PAW files.", "The reference was calculated at its measured structure."], "caution": "The crystal's structure or ground state is in some doubt; see the notes after the results.", "structure": {"cell": {"a": 3.956}, "sites": [["Ti", "1a", 0, 0, 0], ["Al", "3c", 0, 0.5, 0.5]], "relaxed_in": "r²SCAN", "starting_structure": "a calculated one from the Materials Cloud three-dimensional crystals database, as copied in the data set Massive Atomic Diversity"}, "values": {"binding_energy_from_the_fermi_level_eV": 72.57, "binding_energy_shift_eV": -0.13, "initial_state_part_eV": -0.28, "screening_part_eV": 0.16, "counted_from": "the Fermi level", "reference_counted_from": "the Fermi level"}, "ground_state": {"method": "r²SCAN", "program": "our DFT code", "energy_above_hull_meV_per_atom": 33, "magnetic_order": "none"}, "notes_on_the_results": {"notes": ["The remaining notes are on the crystal's structure and ground state.", "The crystal lies 33 meV per atom above another structure of this formula, in space group I4/mmm."]}, "run_times": {"this_property": ["VASP, r²SCAN ground state with its core levels, 2 runs: 12 s (1 atom, 23×23×23 k-mesh) and 59 s (4 atoms, 3,456 k-points) on 16 vCPUs (AMD EPYC).", "VASP, r²SCAN ΔSCF core-level binding energy from a ground state and a core-hole run, 2 runs: 77 s (27 atoms, 4×4×4 k-mesh) and 2.1 min (32 atoms, 54 k-points) on 16 vCPUs.", "Together these used 73 vCPU-minutes.", "Its runs, timed or not, include those on its reference."]}}